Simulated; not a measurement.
{"formula": "RbPdF3", "space_group": "Pm-3m", "property": "magnetic ground state among collinear orders", "method": {"name": "r²SCAN", "program": "dft", "known_error": "On insulators without a U in our tests, it told rightly whether a magnet has a net moment or is an antiferromagnet in 124 of 135, missed measured ordered moments by 0.4 μB on average, and gave an order to 9 of 22 that really have none. Its competing phases and elements may have used one too. Put on one zero, their energies agreed within 0.13 meV per atom in nine of ten, but about one magnetic run in fifty ended in another state."}, "notes": ["The moments are spins alone, and a site's is that within a sphere whose radius is about 0.4 of its atom's shortest bond."], "caution": "Some of these results are doubtful; see the notes after them.", "values": {"magnetic_order": "antiferromagnetic", "kind_of_order_is_decided_in_this_method": true, "net_moment_μB_per_formula_unit": 0.0, "site_moments_μB": {"Pd": [1.22, -1.22]}, "list_of_orders": [{"order": "the ground state's order (spins opposed in all of the Pd–Pd pairs at 4.28 Å)", "energy_meV_per_magnetic_atom": -378}, {"order": "spins opposed in 2/3 of the Pd–Pd pairs at 4.28 Å", "energy_meV_per_magnetic_atom": -251}, {"order": "spins opposed in 1/3 of the Pd–Pd pairs at 4.28 Å", "energy_meV_per_magnetic_atom": -110}, {"order": "parallel spins (0.3 μB on Pd)", "energy_meV_per_magnetic_atom": 0}]}, "structure": {"cell": {"a": 4.3}, "sites": [["Rb", "1a", 0, 0, 0], ["Pd", "1b", 0.5, 0.5, 0.5], ["F", "3c", 0, 0.5, 0.5]], "relaxed_in": "r²SCAN", "starting_structure": "a calculated one from the Materials Project"}, "ground_state": {"method": "r²SCAN", "program": "dft", "energy_above_hull_meV_per_atom": 0}, "notes_on_the_results": {"notes": ["By their coarse meshes of k-points, the list's energies can be several meV off.", "Learned potentials relaxed some other structures of this formula and put them higher, and DFT didn't calculate them, so one may still be lower.", "Spins are opposed in all of the Pd–Pd pairs at 4.30 Å and in none at 6.08 Å. The spins form alternating (111) layers, 2.5 Å apart. The pairs that F bridges at over 140° are Pd–F–Pd at 4.30 Å (180°), all opposed.", "This is the lowest state found from six collinear starts. The list's distances and energies, per Pd, are from rougher runs with fewer k-points, on the structure relaxed from parallel spins. With the two compared states relaxed and with the full k-points, this state lies 385 meV per Pd below parallel spins. The list leaves out the state without moments, which lies at +5.0. In the list, the states at −110 and 0 are metals.", "Without a U, the gap in r²SCAN of a compound with moments on an open d shell can be several times too narrow."]}}